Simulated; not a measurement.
{"formula": "Ba2MnZrO6", "space_group": "Fm-3m", "property": "lattice thermal conductivity", "of": {"temperature_K": 300}, "method": {"name": "the phonons' Boltzmann equation with three-phonon, four-phonon and isotope scattering but none by spins, and wave-like tunnelling between branches, on forces from r²SCAN+U", "program": "The DFT code, phono3py 4.13 and FourPhonon 1.3, with our own scripts for the force constants", "known_error": "In our test of r²SCAN near 300 K on 44 crystals that are bonded in three dimensions, it lay typically 13% above single crystals' measured values and 50% above polycrystals', and one in ten was off by a factor of 2. None of those was a metal or a magnet, or held hydrogen."}, "notes": ["The conductivity is a mean over directions, for the perfect lattice as it is at 0 K, whether or not that survives to this temperature.", "The force constants were fitted to the forces in 26 randomly displaced supercells, with Born charges found by perturbation theory with PBEsol+U, on the crystal as relaxed in that, with a U of 3.9 eV on Mn.", "The strongest bonds set the cubic forces' share, which says little of a loosely held atom.", "The carriers' medians are weighted by the heat that each mode carries, and that of the free path needn't be the product of the other two. These medians follow whichever modes still carry the heat, so more scattering can raise them.", "Branches are counted from the lowest at each wavevector.", "The phonons' mesh has 729 wavevectors, and a listed mode's share of the heat is that of all its equivalent wavevectors together. The modes nearest Γ also stand for the longer waves that the mesh misses, so their shares, and those of the lowest frequencies, depend on the mesh.", "Tunnelling between branches is in the conductivity, and is left out of the shares of the heat and of the medians.", "The crystal is taken as perfectly ordered, and any mixing of its elements on one kind of site, as in a solid solution, would usually lower the conductivity, and greatly if their masses differ widely.", "The heat capacity and the diffusivity too are the vibrations' alone.", "Wavevectors q are in the reciprocal axes of the conventional cell.", "The remaining notes are on the crystal's structure and ground state.", "In our tests on oxides, the gap in r²SCAN with a U missed measured ones by 0.5 eV on average, and was about as often too wide as too narrow.", "r²SCAN+U can choose the wrong magnetic order, or give one to a crystal that really has none."], "caution": "The crystal's structure or ground state is in some doubt; see the notes after the results.", "structure": {"cell": {"a": 8.082}, "sites": [["Ba", "8c", 0.25, 0.25, 0.25], ["Mn", "4a", 0, 0, 0], ["Zr", "4b", 0.5, 0.5, 0.5], ["O", "24e", 0.2398, 0, 0]], "relaxed_in": "r²SCAN+U (U = 1.7 eV on Mn)", "starting_structure": "a calculated one from the Alexandria database"}, "values": {"conductivity_W_per_m_K": 11, "isotopically_pure_conductivity_W_per_m_K": 11, "conductivity_in_100_nm_grains_W_per_m_K": 6.3, "frequency_below_which_heat_is_carried_in_100_nm_grains_cm-1": {"50%": 110, "90%": 335}, "percent_of_heat_by_the_lowest_three_branches_in_100_nm_grains": 52, "lattice_thermal_diffusivity_mm2_per_s": 4.3, "isochoric_heat_capacity_MJ_per_m3_K": 2.54, "heat_carriers": {"median_free_path_nm": 78, "median_speed_km_per_s": 3.4, "median_lifetime_ps": 19, "percent_of_heat_capacity_that_carries_half_the_heat": 0.71}, "frequency_below_which_heat_is_carried_cm-1": {"50%": 66, "90%": 257}, "percent_of_heat_by_frequency_cm-1": {"0 to 50": 19, "50 to 100": 50, "100 to 150": 6, "150 to 200": 8, "200 to 250": 6, "250 to 300": 3, "300 to 350": 2, "350 to 400": 2, "over 400": 4}, "percent_of_heat_by_branch": {"1": 21, "2": 23, "3": 28, "4": 1, "5": 1, "6": 2, "7 to 30": 25}, "modes_that_carry_the_most_heat": [{"branch": 3, "at": "q = (1/9, 1/9, 1/9)", "equivalent_wavevectors": 8, "frequency_cm-1": 54, "speed_km_per_s": 6.5, "lifetime_ps": 52, "percent_of_heat": 12.9}, {"branch": 3, "at": "q = (2/9, 0, 0)", "equivalent_wavevectors": 6, "frequency_cm-1": 61, "speed_km_per_s": 6.2, "lifetime_ps": 32, "percent_of_heat": 5.0}, {"branch": 1, "at": "q = (1/9, 1/9, 1/9)", "equivalent_wavevectors": 8, "frequency_cm-1": 32, "speed_km_per_s": 3.8, "lifetime_ps": 57, "percent_of_heat": 4.8}, {"branch": 2, "at": "q = (1/9, 1/9, 1/9)", "equivalent_wavevectors": 8, "frequency_cm-1": 32, "speed_km_per_s": 3.8, "lifetime_ps": 57, "percent_of_heat": 4.8}, {"branch": 2, "at": "q = (2/9, 2/9, 0)", "equivalent_wavevectors": 12, "frequency_cm-1": 51, "speed_km_per_s": 3.5, "lifetime_ps": 45, "percent_of_heat": 3.9}, {"branch": 2, "at": "q = (1/3, 1/9, 1/9)", "equivalent_wavevectors": 24, "frequency_cm-1": 58, "speed_km_per_s": 3.3, "lifetime_ps": 29, "percent_of_heat": 3.8}, {"branch": 1, "at": "q = (2/9, 0, 0)", "equivalent_wavevectors": 6, "frequency_cm-1": 37, "speed_km_per_s": 3.8, "lifetime_ps": 60, "percent_of_heat": 3.6}, {"branch": 2, "at": "q = (2/9, 0, 0)", "equivalent_wavevectors": 6, "frequency_cm-1": 37, "speed_km_per_s": 3.8, "lifetime_ps": 60, "percent_of_heat": 3.6}], "heat_capacity_weighted_anharmonic_linewidth_percent_of_frequency": 1.5, "cubic_forces_at_classical_thermal_displacements_percent_of_harmonic": 13, "four_phonon_percent_of_heat_carrying_phonons_scattering": 4, "tunnelling_percent_of_conductivity": 3}, "ground_state": {"method": "r²SCAN+U", "program": "dft", "energy_above_hull_meV_per_atom": 37, "magnetic_order": "antiferromagnetic"}, "notes_on_the_results": {"notes": ["The forces are those of the antiferromagnetic state that was calculated, at 0 K. Its spins then have less symmetry than the crystal, so the fit averages the force constants over their domains, and misses the harmonic forces by 1.3%. Heat that the spins carry is left out, and so is their scattering of phonons. That scattering would lower the lattice's part, above all where the spins are disordered. In our test at 300 K, MnF₂, MnO and MnTe, and NiO and Fe₂O₃ with a U, came out at 0.7 to 1.4 times their measured conductivities, but Cr₂O₃ at 3.4 times.", "The conductivity would be 4% higher without four-phonon scattering, and 1% lower in the relaxation-time approximation.", "Our own correction for the longest sound waves, which phono3py's mesh samples poorly, gives 16% of the conductivity.", "The grains' walls are taken to scatter every phonon. The conductivity in grains includes 0.30 W/(m K) of tunnelling, which was calculated again with the walls' scattering added to the modes' widths.", "By the fitted force constants, the lowest optical mode at Γ is 131 cm⁻¹, with 100% of its kinetic energy on Ba; and the lowest mode of the waves that double the cell, at L, is 97 cm⁻¹, moving the atoms mostly across the wavevector, with 83% of its kinetic energy on Ba and 14% on Zr. A mode can be low because its atoms are heavy, so these shares needn't show which atom is held most loosely.", "A separate calculation of its harmonic spectrum, by frozen waves, found no imaginary mode at its own wavevectors.", "The remaining notes are on the crystal's structure and ground state.", "In rougher runs, whose k-points may differ, another magnetic order lies only 1.0 meV per Mn above the one that is given, and has a gap in r²SCAN+U that is about 0.5 eV narrower."]}, "run_times": {"this_property": ["Drawing of randomly displaced supercells: 1 s on 4 vCPUs (AMD EPYC).", "r²SCAN+U single point, 30 runs (spin-polarised): from 14 s (60 atoms, 6 k-points) to 56 s (100 atoms, 2×2×2 k-mesh) on 16 vCPUs (AMD EPYC), summing to 17 min.", "PBEsol+U single point, 2 runs (20 atoms, spin-polarised): 10 s (32 k-points) and 32 s (196 k-points) on 4 vCPUs (AMD EPYC).", "PBEsol+U relaxation (20 atoms, 32 k-points, spin-polarised, 5 steps): 17 s on 4 vCPUs (AMD EPYC).", "PBEsol+U single point with band energies, 2 runs (20 atoms, 196 k-points, spin-polarised): 11 s (bands at 10 k-points) and 14 s (bands at 46 k-points) on 16 vCPUs (AMD EPYC).", "PBEsol+U DFPT permittivity and Born charges with their ground state (20 atoms, 64 k-points, further k-points of its own for the field's response, spin-polarised): 81 s on 16 vCPUs (AMD EPYC).", "phono3py and FourPhonon, phonon Boltzmann transport with three-phonon scattering and randomly sampled four-phonon processes, after a fit of force constants to given forces (10 atoms, 729 three-phonon q-points): 2.7 min on 16 vCPUs (AMD EPYC).", "Together these used 5.7 vCPU-hours."]}}